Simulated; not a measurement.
{"formula": "AlCl3", "space_group": "C2/m", "property": "the cohesive energy, and the share of it that comes from correlation", "method": {"name": "AFQMC on cohesion, starting from the crystal as relaxed in r²SCAN+rVV10", "program": "Our DFT code; VASP 6.6.1", "as_run": ["Our DFT code calculated the energy by auxiliary-field quantum Monte Carlo (AFQMC) for the structure that r²SCAN+rVV10 relaxed, in a supercell of 8 atoms at one k-point, with a basis made from PBEsol's orbitals. VASP carried it to the infinite crystal by the random-phase approximation (RPA) on Hartree–Fock orbitals."], "by_quantity": ["cohesive energy: AFQMC"], "in_general": "Auxiliary-field quantum Monte Carlo (AFQMC), without a constraint, in a supercell of up to 168 electrons, carried to the infinite crystal by Hartree–Fock and the random-phase approximation (RPA). It leaves out vibrations and spin–orbit coupling. Our DFT code does the random walk, with harder atomic datasets than a ground state's, at their own cutoff. VASP gives Hartree–Fock and the RPA. Our own scripts choose the supercells, extrapolate in the basis and the k-mesh, and add the parts.", "caveats": ["The error is judged from tests against measurements, the walk's noise and the supercell's shape."]}, "notes": ["Our DFT code calculated the energy by auxiliary-field quantum Monte Carlo (AFQMC) for the structure that r²SCAN+rVV10 relaxed, in a supercell of 8 atoms at one k-point, with a basis made from PBEsol's orbitals. VASP carried it to the infinite crystal by the random-phase approximation (RPA) on Hartree–Fock orbitals.", "The error is judged from tests against measurements, the walk's noise and the supercell's shape. Much of it cancels between two forms of one formula, whose corrections have differed by about 0.02 eV per atom in our runs. The walk had 156 orbitals, and was carried to a complete basis by walking with more for each electron in the same cell. The last part of that way is by a rule that we fitted on smaller crystals and free atoms. It adds 0.46 eV per atom to the crystal's energy, which the free atoms' calculated part largely cancels."], "caution": "Some of these results are doubtful; see the notes after them.", "values": {"cohesive_energy_by_AFQMC_in_eV_per_atom": 3.76, "correction_by_AFQMC_to_the_cohesive_energy_in_eV_per_atom": -0.02, "share_of_the_cohesive_energy_that_comes_from_correlation_in_%": 32}, "structure": {"cell": {"a": 5.924, "b": 10.254, "c": 6.12, "beta": 108.36}, "sites": [["Al", "4g", 0, 0.1665, 0], ["Cl", "4i", 0.2165, 0, 0.2294], ["Cl", "8j", 0.2478, 0.1783, 0.7727]], "relaxed_in": "r²SCAN+rVV10", "starting_structure": "a measured one from the Crystallography Open Database"}, "notes_on_the_results": {"notes": ["Cohesive energy by AFQMC: 3.76 ± 0.08 eV per atom, from free atoms that are calculated in the same way, without zero-point motion.", "r²SCAN+rVV10 itself gives 3.78 eV per atom, so the correction by AFQMC is −0.02 ± 0.08.", "That correction is no more than its error, so it doesn't settle whether the two methods disagree.", "On the same structure, Hartree–Fock gives 2.55 eV per atom, and with the RPA's correlation on its orbitals it gives 3.50. The walk adds 0.26 to that, since the RPA overstates the free atoms' correlation more than the crystal's. So correlation gives 32 ± 1% of the cohesive energy."], "on_the_method": {"uncertainty_of_the_calculation": {"cohesive energy": "0.08 eV per atom"}}}, "run_times": {"this_calculation": ["Our DFT code, PBEsol ground state (8 atoms, 3×3×3 k-mesh): 2 s on 4 vCPUs (AMD EPYC).", "Our DFT code, free-projection AFQMC energy with its PBEsol orbitals (8 atoms, 1 k-point, 48 correlated electrons, 156 orbitals, statistical error of 1.0 meV per atom): 8.6 min on 16 vCPUs (Intel Xeon).", "Our DFT code, free-projection AFQMC energy with its PBEsol orbitals (8 atoms, 1 k-point, 48 correlated electrons, 288 orbitals, statistical error of 1.0 meV per atom): 20 min on 32 vCPUs (Intel Xeon)."]}}